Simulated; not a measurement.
{"formula": "Zn3BeSe4", "space_group": "P-43m", "property": "Seebeck coefficient against doping and temperature", "of": {"carriers": "electrons"}, "method": {"name": "Boltzmann equation at a constant relaxation time, on r²SCAN's bands with spin–orbit coupling", "program": "The DFT code and BoltzTraP2 26.3.1", "known_error": "In our only tests with gaps over 1 eV in r²SCAN, on three oxides and TiCoSb, whose gaps reach 2.2 eV, it fell short of all 14 measured coefficients, typically by a third."}, "notes": ["BoltzTraP2 interpolated the bands from 91 k-points that symmetry leaves distinct, and misses further points near the edges by about 1 meV.", "Each mass is that of one parabolic band with as many electrons and the same conductivity or Seebeck coefficient.", "While one sign of carrier conducts, the coefficient depends on how the relaxation time changes with energy, and not on its length. The second set of values has scattering in proportion to the density of states, which in doped crystals missed measurements by more, nearly always falling short, and sometimes had the wrong sign.", "The highest power factor is sought among the dopings of 10¹⁷ to 10²¹ per cm³ that give the coefficient the carriers' own sign, and leave the Fermi level within 0.5 eV of the gap.", "Doping only moves the Fermi level in the static crystal's bands, which is crude at 10²¹ per cm³. Phonon drag and polarons are left out, and whether the crystal can be so doped or so heated isn't calculated.", "The remaining notes are on the crystal's structure and ground state.", "The gap in r²SCAN is typically 20 to 30% too narrow, by our tests."], "caution": "Some of these results are doubtful; see the notes after them.", "structure": {"cell": {"a": 5.54}, "sites": [["Zn", "3c", 0, 0.5, 0.5], ["Be", "1a", 0, 0, 0], ["Se", "4e", 0.2367, 0.2367, 0.2367]], "relaxed_in": "r²SCAN", "starting_structure": "a calculated one, made by putting other elements into a structure from the Materials Project or the Crystallography Open Database and relaxing it with the learned potential PET-OMat"}, "values": {"net_doping_per_cm3": [1e+18, 1e+19, 1e+20, 1e+21], "seebeck_coefficient_microvolt_per_K": {"300 K": [-263, -100, -26, null], "600 K": [-353, -169, -52, null], "900 K": [-408, -219, -80, null]}, "seebeck_coefficient_with_scattering_by_density_of_states_microvolt_per_K": {"300 K": [-214, -65, -9, null], "600 K": [-299, -121, -18, null], "900 K": [-350, -163, -29, null]}, "conductivity_over_relaxation_time_1e18_per_ohm_m_s": {"300 K": [0.17, 1.6, 12, null], "600 K": [0.16, 1.5, 12, null], "900 K": [0.15, 1.4, 11, null]}, "fermi_level_above_the_conduction_band_bottom_eV": {"300 K": [-0.01, 0.09, 0.4, null], "600 K": [-0.08, 0.07, 0.39, null], "900 K": [-0.17, 0.03, 0.38, null]}, "conductivity_mass_in_electron_masses": {"300 K": [0.17, 0.18, 0.24, null], "600 K": [0.18, 0.19, 0.24, null], "900 K": [0.19, 0.2, 0.25, null]}, "seebeck_mass_in_electron_masses": {"300 K": [0.16, 0.17, 0.19, null], "600 K": [0.17, 0.17, 0.19, null], "900 K": [0.17, 0.17, 0.2, null]}, "highest_power_factor_over_relaxation_time_1e10_W_per_m_K2_s": {"300 K": 1.6, "600 K": 4.4, "900 K": 7.9}, "doping_at_that_power_factor_per_cm3": {"300 K": 6e+18, "600 K": 2e+19, "900 K": 3e+19}, "seebeck_coefficient_at_that_power_factor_microvolt_per_K": {"300 K": -134, "600 K": -136, "900 K": -135}, "gap_of_these_bands_eV": 2.35}, "ground_state": {"method": "r²SCAN", "program": "dft", "energy_above_hull_meV_per_atom": 17, "magnetic_order": "none"}, "notes_on_the_results": {"notes": ["The bands have a gap of 2.35 eV, against a gap of 2.48 eV without spin–orbit coupling.", "Within 0.3 eV of their bottom, the conduction bands have minima at Γ (one valley).", "A null Seebeck coefficient at one doping is where the Fermi level would lie over 0.5 eV beyond the gap, which wasn't calculated."]}, "run_times": {"this_property": ["r²SCAN+SOC single point with band energies, 2 runs (8 atoms, 54 k-points): 12 s (bands at 2 k-points) and 21 s (bands at 19 k-points) on 4 vCPUs (AMD EPYC).", "r²SCAN+SOC single point with band energies, 2 runs (8 atoms, 54 k-points): 11 s (bands at 39 k-points) and 15 s (bands at 59 k-points) on 16 vCPUs (AMD EPYC).", "BoltzTraP2, band interpolation and Boltzmann transport (8 atoms, 18 bands, 91 irreducible k-points): 8 s on 4 vCPUs (AMD EPYC).", "BoltzTraP2, band interpolation and search for valleys (8 atoms, 18 bands, 91 irreducible k-points): 7 s on 4 vCPUs (AMD EPYC).", "Together these used 10 vCPU-minutes."]}}